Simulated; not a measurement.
{"formula": "Li2Sn(OH)6", "space_group": "P2_1/c", "property": "relaxed structure and formation energy", "method": {"name": "r²SCAN", "program": "dft", "known_error": "On oxides and halides in our tests, it missed measured formation enthalpies by 0.07 eV per atom and volumes by 1% on average. Its competing phases and elements may have used one too. Put on one zero, their energies agreed within 0.13 meV per atom in nine of ten, but about one magnetic run in fifty ended in another state."}, "notes": ["The values with spin–orbit coupling rest on a further run, with no atom moved. All the others leave it out.", "The hull is built from a list of measured and predicted phases of these elements, in the same method. Most of those were relaxed by a learned potential and then loosely by DFT, which in a few left the potential's cell as it was.", "The formation energy leaves out zero-point energy, which matters with so much hydrogen.", "A label such as O1 counts that element's sites, in the structure's order.", "The formation energy is relative to bcc Li, grey Sn, O₂ molecules and H₂ molecules.", "Our list of phases has no other structure of this formula, so none was compared.", "The gap in r²SCAN is typically 20 to 30% too narrow, by our tests."], "values": {"formation_energy_eV_per_atom": -1.48, "energy_above_hull_meV_per_atom": 0, "cohesive_energy_eV_per_atom": 3.98, "band_gap_eV": 4.71, "gap_is_direct": true, "least_direct_gap_eV": 4.71, "density_g_per_cm3": 3.07, "volume_Å3_per_atom": 8.46, "magnetic_order": "none", "formation_energy_with_spin_orbit_eV_per_atom": -1.478, "band_gap_with_spin_orbit_eV": 4.71, "least_direct_gap_with_spin_orbit_eV": 4.71, "dimensions_of_bonding": 3, "is_polar": false, "nearest_neighbours_Å": {"O–H": 0.97, "Li–O": 1.92, "Sn–O": 2.05}, "neighbours": {"Li": "4 O (2 at 1.92, 1 at 2.02 and 1 at 2.03 Å) [LiO₄, with angles of 86 to 131°]", "Sn": "6 O (2 at 2.05, 2 at 2.06 and 2 at 2.09 Å) [SnO₆ octahedron, angles 83 to 97°]", "O1 and O2": "1 H at 0.97 to 0.98 Å, 1 Li at 1.92 to 2.02 Å and 1 Sn at 2.05 to 2.09 Å", "O3": "1 H at 0.98 Å, 2 Li at 1.92 and 2.03 Å and 1 Sn at 2.06 Å", "H1, H2 and H3": "1 O at 0.97 to 0.98 Å, facing 1 O at 1.84 to 1.99 Å (O–H···O 161 to 165°)"}, "shortest_distances_of_other_pairs_Å": {"Li–Sn": 2.96, "Li–Li": 3.48}, "lowest_mixture_of_other_formulas": [{"formula": "Li2Sn(OH)6·2H2O", "space_group": "P2_1/c", "share_of_atoms": 0.84, "formation_energy_eV_per_atom": -1.362, "structure_is_from": "the Materials Project"}, {"formula": "Li2SnO3", "space_group": "C2/c", "share_of_atoms": 0.16, "formation_energy_eV_per_atom": -2.061}], "energy_above_that_mixture_meV_per_atom": -6}, "structure": {"cell": {"a": 5.147, "b": 5.412, "c": 9.969, "beta": 113.88}, "sites": [["Li", "4e", 0.4434, 0.2438, 0.8447], ["Sn", "2a", 0, 0, 0], ["O", "4e", 0.0884, 0.2409, 0.8649], ["O", "4e", 0.2393, 0.7288, 0.9532], ["O", "4e", 0.387, 0.0911, 0.1645], ["H", "4e", 0.0565, 0.7425, 0.7349], ["H", "4e", 0.1575, 0.5627, 0.9314], ["H", "4e", 0.5003, 0.18, 0.1213]], "relaxed_in": "r²SCAN", "before_relaxation": {"source": "a measured one from the Crystallography Open Database", "space_group": "P2_1/c", "cell": {"a": 5.164, "b": 5.401, "c": 10.104, "beta": 113.91}, "sites": [["Li", "4e", 0.4375, 0.2374, 0.8411], ["Sn", "2a", 0, 0, 0], ["O", "4e", 0.0861, 0.2324, 0.864], ["O", "4e", 0.2427, 0.7304, 0.9605], ["O", "4e", 0.3799, 0.1013, 0.1619], ["H", "4e", 0.024, 0.747, 0.707], ["H", "4e", 0.199, 0.622, 0.953], ["H", "4e", 0.451, 0.159, 0.133]]}}, "measured": ["Measured at an unlisted temperature: a = 5.164 Å, b = 5.401 Å, c = 10.104 Å and β = 113.91° (Yang et al., Acta Crystallographica C, 2001; COD 2011793). The relaxed volume is 1.4% smaller. In the measured cell, the relaxed fractional coordinates put every atom but H within 0.07 Å of its measured place, and every H within 0.40 Å. A measured place of H is often rough, above all where it was found with X-rays, which hardly see H and put it too near the atom that it is bonded to."], "notes_on_the_results": {"notes": ["DFT reaches this structure both by itself and after a learned potential has taken the relaxation's first steps. No distortion of lower symmetry was looked for, except any that an order of spins or orbitals brings, so the crystal may be unstable against one.", "Through its 4 O, Li shares an edge with 1 Sn, and corners with 2 Li (Li–O–Li 124°) and 2 Sn. Through its 6 O, Sn shares edges with 2 Li, and corners with 4 Li.", "The relaxed crystal is itself among the listed phases, one from the Materials Project, and the Materials Project or the COD lists a sample in its space group.", "No moments survive from a start with parallel spins.", "The band gap is direct, at Γ."]}, "run_times": {"relaxation_and_ground_state": ["The learned potential PET-MAD, first guess at the structure, which DFT may not use (30 atoms): 20 s on 4 vCPUs (Intel Xeon).", "r²SCAN single point, 3 runs (30 atoms): from 10 s (24 k-points) to 21 s (36 k-points, spin-polarised) on 4 vCPUs, summing to 43 s.", "r²SCAN single point (30 atoms, 168 k-points): 20 s on 16 vCPUs (Intel Xeon).", "r²SCAN relaxation, 2 runs (30 atoms): 19 s (36 k-points, 5 steps) and 22 s (24 k-points, 9 steps) on 4 vCPUs (Intel Xeon).", "r²SCAN single point with band energies (30 atoms, 36 k-points, bands at 95 k-points): 3 s on one H100 GPU.", "r²SCAN single point with band energies (30 atoms, 36 k-points, bands at 11 k-points): 3 s on 16 vCPUs (AMD EPYC).", "r²SCAN+SOC single point with band energies (30 atoms, 24 k-points, bands at 11 k-points): 8 s on 16 vCPUs (AMD EPYC).", "Together these used 15 vCPU-minutes and 3 s of an H100."]}}